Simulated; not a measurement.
{"material": "amorphous SiO₂/largely crystalline HfO₂ with an oxide layer of Tl, at 10.9×10¹⁴ cations/cm²", "family": "thinner and thicker dipole layers between amorphous silica and largely crystalline hafnia", "design": {"dopant": "Tl", "codopant": null, "share": 50, "cations": 12}, "added_cations_1e14_per_cm2": {"Tl": 10.88}, "method": "Learned potentials made this structure. NEP89 quenched the two films, and PET-MAD relaxed them, and then, with every mass set to 25 u, melted the middle of the stack at 5000 K, held it at 3200 K for 4.5 ps, cooled it to 1400 K in 9 ps and then to 100 K, and relaxed it. r²SCAN at 500 eV (PAW, Γ point, dipole correction) then relaxed it for up to 12 steps, towards 0.12 eV/Å. Atoms tagged 0 stayed where the potentials put them, and those tagged 2 moved as one body. The undoped stacks' and crystalline oxides' values were calculated beforehand in the DFT code, with the same PAW files. A threshold shift is the vacuum step of a blank, which is the same stack with a layer of HfO₂, less this stack's. The blank's layer has as many cations as this one. What HSE06 adds to the blank is taken from a blank with eight. No cell was tested for whether bonds still join the silica to the hafnia.", "check_against_measurements": "At this dose the method failed its check. With La, Al and Y, mean shifts from the blank were 0.37 V off, where predicting no shift gives 0.29, though the three came out in the measured order. From the stack with no layer, which wasn't the check's zero, they were 0.20 V off. The measured values were interpolated or scaled from other doses, and the other elements and quantities are unchecked at this one. No measured shift was compared for Tl.", "limits": "There is no silicon channel, gate metal or fixed charge, and the layer was put at the interface by hand. The potentials have no explicit long-range electrostatics. PET-MAD's energies favour large dipoles more than r²SCAN's do, so it probably exaggerates differences between layers. The slab's free faces can set its gap. The melt's height is fixed by an assumed volume for each oxide, which the added thickness mostly repeats.", "note": "This is one small glass. Its step scatters from glass to glass by 0.6 to 1.2 V, depending on the layer, so only the mean of many is a prediction. A state's shares are as the DFT code divides it among the atoms, and another division would give other shares.", "zero_of_the_shifts": "The blank only adds HfO₂ to HfO₂, which should shift nothing, yet its vacuum step lies 0.41 ± 0.05 V from that of the stack with no layer, for an unknown cause. So the zero of these shifts is unsure by about that much, and those from the blank were mostly more negative than the measured ones.", "threshold_shift_of_all_cells_V": {"mean": -1.462, "standard_error": 0.076, "cells": 119, "mean_from_the_stack_with_no_layer": -1.042}, "r2SCAN": {"vacuum_step_hafnia_less_silica_eV": 0.853, "slab_gap_eV": 2.039, "highest_filled_state_shares": {"O": 0.57, "Si": 0.0, "Hf": 0.04, "Tl": 0.39}, "lowest_empty_state_shares": {"O": 0.26, "Si": 0.02, "Hf": 0.0, "Tl": 0.72}, "threshold_shift_V": -2.51, "largest_force_left_eV_per_angstrom": 0.151, "dopants": {"Tl": {"effective_coordination_number": 3.05, "oxygen_bond_angstrom": 2.514, "share_of_its_oxygens_on_Si": 0.48, "share_of_its_oxygens_on_Hf": 0.68}}, "Si_O_Si_bridges": 44, "oxygens_on_one_Si": 8, "O_O_bonds": 0}, "structure_from_the_learned_potentials": {"cell_angstrom": [10.5, 10.5, 31.0], "elements": "O O O O O O O O Si O Si O O O Si O Si O O Si O Si O O Si Si Si O O O Si O O O Si O Si O O O Si O O O O O O O O Si Si Si Si O Si O O O O Si O O Si O Si O Si O O O Si Si Hf O O Hf Hf O O O O Hf O O O O O Hf O Hf O O O O Hf O O Hf O Hf O Hf O O O O O O Hf O O O O Hf Hf Hf O Hf O O Hf O O O Hf O Hf O O O Hf Hf O O Hf O Hf O O O Hf O Hf O O Tl O Tl Tl Tl O Tl Tl Tl Tl Tl Tl Tl O O O Tl", "tags": "001010101101101100101000000111100101010101101000101000101111001110101011212122221212212111121121211212122211222212112122112122122122112111121211111111111111111111", "positions_angstrom": [[5.346, 7.885, 5.805], [6.791, 5.822, 6.206], [5.162, 9.542, 16.173], [0.037, 2.566, 7.021], [6.682, 8.685, 9.763], [3.437, 4.273, 8.44], [8.647, 4.965, 12.513], [1.665, 0.792, 6.053], [3.924, 8.814, 11.755], [6.098, 0.64, 10.413], [1.586, 2.216, 6.815], [7.287, 5.068, 10.288], [9.874, 8.262, 15.157], [2.336, 8.826, 7.552], [7.242, 10.291, 9.658], [1.872, 3.333, 10.404], [7.77, 0.373, 6.654], [4.191, 5.452, 6.182], [5.99, 4.195, 12.434], [1.474, 7.513, 8.028], [4.956, 3.278, 14.744], [8.383, 5.905, 6.475], [7.542, 0.557, 8.25], [5.347, 9.317, 8.002], [9.937, 8.491, 6.265], [5.214, 8.133, 9.116], [2.143, 9.734, 6.191], [0.683, 4.111, 12.452], [5.039, 8.576, 12.892], [4.222, 8.03, 10.346], [9.186, 9.364, 14.172], [5.153, 6.782, 8.201], [8.458, 3.424, 8.341], [2.672, 5.633, 11.376], [2.932, 2.97, 9.255], [3.762, 10.389, 11.402], [5.375, 6.476, 6.604], [6.703, 6.679, 12.482], [8.534, 5.994, 8.101], [2.435, 8.203, 12.05], [9.028, 3.075, 6.843], [5.158, 1.77, 12.523], [9.846, 4.823, 10.178], [8.937, 9.77, 6.355], [0.348, 6.56, 11.91], [9.098, 7.178, 5.729], [3.725, 9.862, 5.75], [1.899, 6.135, 7.248], [8.58, 10.386, 10.514], [8.52, 4.809, 9.211], [6.386, 7.88, 13.561], [2.922, 4.879, 7.009], [5.168, 9.394, 6.373], [10.449, 7.977, 7.72], [6.08, 8.275, 16.526], [0.84, 8.941, 5.486], [7.66, 8.89, 13.572], [3.32, 3.536, 12.704], [7.583, 8.754, 16.954], [2.18, 4.136, 11.784], [6.382, 10.398, 5.94], [2.355, 1.893, 8.202], [1.773, 6.967, 11.214], [4.124, 2.23, 10.07], [4.867, 3.245, 13.185], [8.192, 1.866, 6.146], [4.758, 1.152, 11.09], [2.261, 3.598, 6.218], [1.563, 7.343, 9.645], [8.988, 4.465, 5.991], [10.082, 5.106, 11.774], [7.116, 5.216, 11.924], [3.921, 2.41, 25.088], [10.237, 4.28, 18.156], [2.632, 4.163, 25.458], [5.478, 7.632, 20.005], [1.256, 4.162, 23.989], [0.134, 9.412, 23.692], [7.913, 5.905, 23.498], [7.908, 9.407, 23.497], [9.079, 3.901, 21.13], [3.918, 9.41, 25.089], [10.129, 0.288, 18.099], [5.387, 5.911, 23.691], [5.072, 7.66, 25.51], [9.674, 9.055, 20.653], [2.66, 9.41, 23.506], [5.216, 4.127, 19.833], [6.648, 2.687, 19.71], [0.236, 4.327, 20.047], [3.994, 4.14, 21.562], [7.878, 7.659, 25.45], [6.687, 0.659, 21.908], [3.67, 2.824, 19.506], [1.255, 7.663, 23.99], [10.497, 7.847, 17.956], [2.627, 0.66, 25.46], [3.01, 9.42, 21.306], [4.175, 7.655, 21.652], [3.924, 5.91, 25.086], [9.568, 6.248, 20.362], [6.507, 4.162, 23.984], [3.886, 0.71, 21.226], [10.318, 7.663, 25.514], [5.074, 4.161, 25.511], [2.63, 7.663, 25.462], [1.467, 4.222, 21.823], [6.633, 4.184, 21.886], [9.166, 9.41, 25.081], [2.664, 5.914, 23.505], [0.136, 2.412, 23.692], [5.382, 9.412, 23.694], [5.1, 4.206, 17.732], [9.168, 2.411, 25.082], [9.467, 9.269, 16.957], [0.23, 0.47, 20.095], [5.07, 0.661, 25.513], [2.753, 2.413, 21.276], [7.876, 0.663, 25.446], [10.317, 0.661, 25.51], [0.477, 7.67, 19.96], [4.061, 8.984, 19.529], [7.879, 4.163, 25.459], [6.992, 7.624, 21.781], [6.5, 0.662, 23.981], [7.91, 2.419, 23.498], [7.863, 9.575, 21.33], [0.139, 5.913, 23.697], [10.321, 4.16, 25.512], [1.409, 0.602, 21.841], [1.253, 0.662, 23.988], [9.168, 5.909, 25.084], [5.547, 7.354, 17.739], [6.797, 9.207, 19.747], [6.502, 7.662, 23.98], [1.59, 9.45, 19.78], [2.938, 5.908, 21.391], [1.591, 5.904, 19.785], [6.725, 5.818, 19.832], [2.662, 2.408, 23.506], [7.937, 5.721, 21.407], [5.384, 2.412, 23.693], [7.676, 2.408, 21.35], [8.958, 0.05, 15.286], [1.029, 2.365, 19.937], [6.704, 4.165, 16.018], [6.145, 7.362, 15.081], [0.5, 5.954, 16.232], [0.661, 0.18, 11.0], [8.249, 6.016, 17.918], [8.962, 0.938, 20.856], [6.506, 0.927, 15.897], [3.607, 5.994, 17.382], [5.311, 0.621, 19.051], [8.902, 8.031, 10.866], [8.297, 1.361, 12.527], [3.394, 2.597, 17.164], [2.886, 9.381, 17.388], [9.968, 9.856, 12.872], [4.19, 5.974, 19.724], [1.547, 7.645, 21.787], [10.417, 2.394, 16.694]]}, "structure_after_r2SCAN": {"cell_angstrom": [10.5, 10.5, 31.0], "elements": "O O O O O O O O Si O Si O O O Si O Si O O Si O Si O O Si Si Si O O O Si O O O Si O Si O O O Si O O O O O O O O Si Si Si Si O Si O O O O Si O O Si O Si O Si O O O Si Si Hf O O Hf Hf O O O O Hf O O O O O Hf O Hf O O O O Hf O O Hf O Hf O Hf O O O O O O Hf O O O O Hf Hf Hf O Hf O O Hf O O O Hf O Hf O O O Hf Hf O O Hf O Hf O O O Hf O Hf O O Tl O Tl Tl Tl O Tl Tl Tl Tl Tl Tl Tl O O O Tl", "tags": "001010101101101100101000000111100101010101101000101000101111001110101011212122221212212111121121211212122211222212112122112122122122112111121211111111111111111111", "positions_angstrom": [[5.346, 7.885, 5.805], [6.791, 5.822, 6.206], [4.455, 9.247, 15.878], [0.037, 2.566, 7.021], [6.614, 8.728, 9.818], [3.437, 4.273, 8.44], [8.567, 4.974, 12.476], [1.665, 0.792, 6.053], [3.8, 8.85, 11.601], [6.144, 0.704, 10.438], [1.586, 2.216, 6.815], [7.243, 4.967, 10.222], [9.404, 7.934, 15.002], [2.336, 8.826, 7.552], [7.262, 10.319, 9.697], [1.897, 3.35, 10.416], [7.77, 0.373, 6.654], [4.191, 5.452, 6.182], [5.995, 4.037, 12.379], [1.474, 7.513, 8.028], [5.008, 3.137, 14.735], [8.383, 5.905, 6.475], [7.542, 0.557, 8.25], [5.347, 9.317, 8.002], [9.937, 8.491, 6.265], [5.214, 8.133, 9.116], [2.143, 9.734, 6.191], [0.636, 4.105, 12.442], [4.928, 8.622, 12.712], [4.113, 8.005, 10.236], [9.041, 9.027, 13.864], [5.153, 6.782, 8.201], [8.458, 3.424, 8.341], [2.606, 5.67, 11.392], [2.932, 2.97, 9.255], [3.695, 10.404, 11.17], [5.375, 6.476, 6.604], [6.456, 6.566, 12.26], [8.534, 5.994, 8.101], [2.336, 8.257, 11.977], [9.028, 3.075, 6.843], [4.97, 1.705, 12.506], [9.83, 4.796, 10.179], [8.937, 9.77, 6.355], [0.278, 6.549, 11.917], [9.098, 7.178, 5.729], [3.725, 9.862, 5.75], [1.899, 6.135, 7.248], [8.64, 10.329, 10.466], [8.52, 4.809, 9.211], [6.206, 7.781, 13.32], [2.922, 4.879, 7.009], [5.168, 9.394, 6.373], [10.449, 7.977, 7.72], [5.568, 8.159, 16.244], [0.84, 8.941, 5.486], [7.508, 8.731, 13.236], [3.296, 3.615, 12.75], [6.989, 8.885, 16.608], [2.152, 4.163, 11.802], [6.382, 10.398, 5.94], [2.355, 1.893, 8.202], [1.684, 6.983, 11.214], [4.174, 2.271, 10.005], [4.826, 3.194, 13.193], [8.192, 1.866, 6.146], [4.737, 1.153, 11.016], [2.261, 3.598, 6.218], [1.494, 7.313, 9.632], [8.988, 4.465, 5.991], [10.027, 5.1, 11.776], [7.034, 5.127, 11.842], [3.251, 2.226, 24.752], [9.574, 4.069, 17.854], [1.962, 3.979, 25.122], [4.859, 7.446, 19.698], [0.586, 3.978, 23.652], [-0.537, 9.229, 23.356], [7.243, 5.722, 23.161], [7.238, 9.223, 23.161], [8.422, 3.721, 20.818], [3.248, 9.226, 24.753], [9.577, 0.165, 17.766], [4.716, 5.727, 23.354], [4.402, 7.476, 25.173], [9.035, 8.894, 20.364], [1.989, 9.227, 23.169], [4.596, 3.963, 19.632], [6.031, 2.506, 19.36], [-0.414, 4.157, 19.749], [3.322, 3.97, 21.286], [7.207, 7.475, 25.114], [6.033, 0.485, 21.57], [3.046, 2.671, 19.208], [0.585, 7.479, 23.654], [9.785, 7.66, 17.69], [1.957, 0.477, 25.124], [2.363, 9.238, 20.97], [3.521, 7.487, 21.32], [3.253, 5.726, 24.75], [8.908, 6.062, 20.029], [5.837, 3.978, 23.647], [3.227, 0.522, 20.87], [9.648, 7.479, 25.177], [4.404, 3.977, 25.174], [1.959, 7.479, 25.125], [0.801, 4.052, 21.488], [5.952, 3.994, 21.523], [8.496, 9.226, 24.745], [1.993, 5.73, 23.168], [-0.534, 2.229, 23.356], [4.712, 9.229, 23.357], [4.59, 4.01, 17.506], [8.498, 2.228, 24.746], [8.936, 9.132, 16.666], [-0.408, 0.292, 19.786], [4.399, 0.478, 25.176], [2.096, 2.225, 20.951], [7.206, 0.479, 25.11], [9.646, 0.478, 25.174], [-0.189, 7.487, 19.675], [3.424, 8.779, 19.159], [7.209, 3.98, 25.123], [6.33, 7.442, 21.433], [5.829, 0.478, 23.644], [7.24, 2.236, 23.162], [7.209, 9.405, 21.009], [-0.531, 5.73, 23.361], [9.651, 3.976, 25.176], [0.752, 0.419, 21.505], [0.583, 0.478, 23.652], [8.498, 5.726, 24.748], [5.138, 7.174, 17.441], [6.143, 9.045, 19.42], [5.832, 7.478, 23.644], [0.942, 9.254, 19.444], [2.279, 5.739, 21.063], [0.939, 5.733, 19.45], [6.112, 5.627, 19.491], [1.991, 2.224, 23.17], [7.293, 5.531, 21.08], [4.714, 2.229, 23.356], [7.037, 2.21, 21.026], [8.867, -0.168, 14.856], [0.388, 2.191, 19.62], [6.516, 3.063, 16.769], [5.88, 7.294, 14.821], [0.019, 5.774, 16.003], [0.34, 0.472, 11.326], [7.58, 5.875, 17.487], [8.288, 0.757, 20.461], [5.793, 0.452, 15.017], [3.218, 5.812, 16.974], [4.701, 0.384, 18.622], [8.906, 7.974, 10.688], [8.288, 1.732, 13.412], [2.837, 2.512, 16.885], [2.199, 9.125, 17.052], [10.027, 9.234, 12.65], [3.566, 5.786, 19.402], [0.888, 7.458, 21.464], [9.958, 2.252, 16.435]]}, "run_times": ["melt and quench of 2 cells with the learned potential PET-MAD, 64 runs (162 atoms): 2,665 to 5,609 s each on 4 vCPUs (AMD EPYC, Intel Xeon).", "r²SCAN relaxation, 119 runs (162 atoms): 107 to 829 s each on 16 vCPUs (AMD EPYC, Intel Xeon).", "HSE06 single point, 4 runs (162 atoms): 426 to 900 s each on 16 vCPUs (AMD EPYC, Intel Xeon)."]}